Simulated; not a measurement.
{"formula": "Cs3In2I7", "space_group": "I4/mmm", "property": "lattice thermal conductivity", "of": {"temperature_K": 300}, "method": {"name": "harmonic phonons by finite displacements in r²SCAN+rVV10", "program": "Our DFT code for the forces and phonopy 4.13 for the interpolation, with our own scripts for the force constants and sums", "known_error": "In our tests of r²SCAN, 11 of 136 crystals with a measured structure had an imaginary mode, and in 7 crystals whose lowest mode was at 20i to 73i cm⁻¹, VASP's lay within 9 cm⁻¹ of it."}, "notes": ["The electrons are smeared by 0.15 eV, which weakens any anomaly that comes from the Fermi surface.", "In a metal an imaginary mode can depend on the functional: in our test on a compound without moments, one of about 70i cm⁻¹ in r²SCAN was a real 75 in PBEsol.", "The k-points can move a metal's low modes far: in our tests a denser mesh raised one by half in one metal, and made a large imaginary one real in another.", "Wavevectors q are in the reciprocal axes of the conventional cell.", "The values leave out spin–orbit coupling."], "caution": "Some of these results are doubtful; see the notes after them.", "structure": {"cell": {"a": 5.971, "c": 31.324}, "sites": [["Cs", "2a", 0, 0, 0], ["Cs", "4e", 0, 0, 0.1804], ["In", "4e", 0, 0, 0.3991], ["I", "2b", 0, 0, 0.5], ["I", "4e", 0, 0, 0.3014], ["I", "8g", 0, 0.5, 0.0961]], "relaxed_in": "r²SCAN+rVV10", "starting_structure": "a calculated one from the Alexandria database"}, "values": {"conductivity_W_per_m_K": null}, "ground_state": {"method": "r²SCAN+rVV10", "program": "our DFT code", "energy_above_hull_meV_per_atom": 25, "magnetic_order": "none"}, "notes_on_the_results": {"notes": ["No conductivity was calculated, since the Boltzmann equation needs every phonon to be real.", "The imaginary modes weren't calculated again with more k-points, although too few can make one where the bands are steep.", "There are imaginary modes at 1 of the 4 wavevectors that were calculated. The lowest calculated mode is 28i cm⁻¹ at q = (1/2, 1/2, 0). It has 72% of its kinetic energy on I and 25% on In. So the crystal, as calculated, would distort at 0 K, unless zero-point motion prevents it. Heat can make such a structure stable, which harmonic phonons can't show.", "The remaining notes are on the crystal's structure and ground state.", "In our runs, under 1% of the halogen-rich crystals that began from a measured structure were metals without moments. So the real crystal may distort, split its valences or take moments, and have a gap, though HSE06 seldom opened one in such a metal's own structure."]}, "run_times": {"this_property": ["Our DFT code, r²SCAN+rVV10 single point, 38 runs: from 8 s (12 atoms, 200 k-points) to 4.4 min (24 atoms, 100 k-points) on 16 vCPUs, summing to 73 min.", "phonopy, phonon spectrum and thermal properties from given force constants (12 atoms): 2 s on 4 vCPUs (Intel Xeon).", "phonopy, phonon density of states from given force constants (12 atoms): 3 s on 4 vCPUs (Intel Xeon).", "Together these used 19 vCPU-hours."]}}